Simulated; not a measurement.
{"formula": "ScPt", "space_group": "Pnma", "property": "Bader charges", "method": {"name": "r²SCAN, with Bader's analysis of the density", "program": "our DFT code", "known_error": "In our tests on over 100 crystals, our DFT code's and VASP's mean charges of an element differed by 0.01 e in the median, and by about 0.3 e at most, in perchlorates, where our DFT code's match a calculation with all the electrons."}, "notes": ["A Bader charge is not an oxidation state: in a salt it's usually smaller, and in an alloy it also counts how the atoms share the space.", "Our own script averages the atoms' charges, and gives any maximum of the density on a bond between two like atoms of a non-metal or metalloid to those atoms.", "Electrons between the atoms, as in an electride, count as an atom's unless the density has a maximum there.", "The values leave out spin–orbit coupling."], "caution": "The crystal's structure or ground state is in some doubt; see the notes after the results.", "structure": {"cell": {"a": 6.362, "b": 4.421, "c": 5.263}, "sites": [["Sc", "4c", 0.1814, 0.25, 0.1454], ["Pt", "4c", 0.0418, 0.25, 0.6623]], "relaxed_in": "r²SCAN", "starting_structure": "a calculated one from the Alexandria database"}, "values": {"mean_charges_e": {"Sc": 1.66, "Pt": -1.66}, "mean_basin_volumes_Å3": {"Sc": 10.6, "Pt": 26.4}}, "ground_state": {"method": "r²SCAN", "program": "our DFT code", "energy_above_hull_meV_per_atom": 14, "magnetic_order": "none"}, "notes_on_the_results": {"notes": ["The remaining notes are on the crystal's structure and ground state.", "The crystal lies 14 meV per atom above another structure of this formula, one from OQMD in space group Cmcm."]}, "run_times": {"this_property": ["Our DFT code, r²SCAN single point with Bader charges (8 atoms, 588 k-points): 16 s on 4 vCPUs (AMD EPYC)."]}}